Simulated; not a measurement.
{"series": "Ions by the loss of NMe2 from GeClₙ(NMe2)2, in the gas", "what_changes": "the number of Cl ligands, n", "about": "These values are gathered from the members' own records, and the series may have further members that aren't given here. A pair of members is compared in the methods that have both. The methods disagree on it if two put it in opposite orders, each by more than any stated margin, and it's otherwise too close to tell if one is within that margin. Signs are counted likewise. A percentage is null where the mean size is within the margin. Agreement between methods doesn't show that they're right.", "quantities": [{"quantity": "the threshold at 0 K of dissociative attachment, with the electron on what is lost, in eV", "methods_and_checks": ["A threshold is the least energy that an electron has to bring for the parts at rest, with no barrier or resonance calculated, and a negative one means that the step gives out energy. Single points in PySCF, in a triple-zeta basis with diffuse functions (quadruple zeta for CCSD(T)), on ωB97X-D3(BJ) structures, with a shared spin–orbit shift and, unless the value is vertical, zero-point energy. A member may never have been made. Each ion has the lowest form that any start reached. Other isomers weren't searched for, and may lie lower. Thresholds of attachment aren't checked against measurements."], "members": [{"member": "e⁻ + Ge(NMe2)2 → Ge(NMe2) + NMe2⁻", "ωB97M-V": 2.41, "PBE0-D3(BJ)": 2.37, "r²SCAN-D4": 2.28, "B2GP-PLYP-D3(BJ)": 2.47, "CCSD(T)": 2.46}, {"member": "e⁻ + GeCl(NMe2)2 → GeCl(NMe2) + NMe2⁻", "ωB97M-V": 0.39, "PBE0-D3(BJ)": 0.52, "r²SCAN-D4": 0.5, "B2GP-PLYP-D3(BJ)": 0.49}, {"member": "e⁻ + GeCl2(NMe2)2 → GeCl2(NMe2) + NMe2⁻", "ωB97M-V": 2.53, "PBE0-D3(BJ)": 2.41, "r²SCAN-D4": 2.21, "B2GP-PLYP-D3(BJ)": 2.6}], "agreement": {"margin": 0.05, "all methods": {"on_each_member's_sign": {"agree": 3, "disagree": 0}, "on_each_pair's_order": {"agree": 2, "disagree": 1}}, "PBE0-D3(BJ) against ωB97M-V": {"on_each_member's_sign": {"agree": 3, "disagree": 0}, "on_each_pair's_order": {"agree": 2, "disagree": 0, "too_close_to_tell": 1}, "mean_difference": -0.01, "mean_absolute_difference_as_percent_of_the_mean_size": 5.4, "mean_absolute_difference_in_changes_between_members_as_percent_of_their_mean_size": 11.7}, "r²SCAN-D4 against ωB97M-V": {"on_each_member's_sign": {"agree": 3, "disagree": 0}, "on_each_pair's_order": {"agree": 2, "disagree": 1}, "mean_difference": -0.113, "mean_absolute_difference_as_percent_of_the_mean_size": 10.5, "mean_absolute_difference_in_changes_between_members_as_percent_of_their_mean_size": 20.1}, "B2GP-PLYP-D3(BJ) against ωB97M-V": {"on_each_member's_sign": {"agree": 3, "disagree": 0}, "on_each_pair's_order": {"agree": 3, "disagree": 0}, "mean_difference": 0.0767, "mean_absolute_difference_as_percent_of_the_mean_size": 4.3, "mean_absolute_difference_in_changes_between_members_as_percent_of_their_mean_size": 1.9}}}, {"quantity": "the threshold at 0 K of dissociative ionisation, in eV", "methods_and_checks": ["A threshold is the least energy that an electron has to bring for the parts at rest, with no barrier or resonance calculated, and a negative one means that the step gives out energy. Single points in PySCF, in a triple-zeta basis with diffuse functions (quadruple zeta for CCSD(T)), on ωB97X-D3(BJ) structures, with a shared spin–orbit shift and, unless the value is vertical, zero-point energy. A member may never have been made. Each ion has the lowest form that any start reached. Other isomers weren't searched for, and may lie lower. The check that follows covers only the members that are marked as within it. On 16 measured thresholds of dissociative ionisation (of halomethanes, three hydrides and three carbonyls), ωB97M-V is off by a mean of 0.25 eV (2.1%), which passes the limit of 3% that was set beforehand, as do its trends."], "members": [{"member": "e⁻ + Ge(NMe2)2 → Ge(NMe2)⁺ + NMe2 + 2 e⁻", "ωB97M-V": 9.27, "PBE0-D3(BJ)": 9.27, "r²SCAN-D4": 9.26, "B2GP-PLYP-D3(BJ)": 9.32, "CCSD(T)": 9.41}, {"member": "e⁻ + GeCl(NMe2)2 → GeCl(NMe2)⁺ + NMe2 + 2 e⁻", "ωB97M-V": 9.19, "PBE0-D3(BJ)": 9.17, "r²SCAN-D4": 9.12, "B2GP-PLYP-D3(BJ)": 9.36}, {"member": "e⁻ + GeCl2(NMe2)2 → GeCl2(NMe2)⁺ + NMe2 + 2 e⁻", "note": "In ωB97M-V the form found of GeCl2(NMe2)⁺ lies 0.46 eV above GeCl2 and NMe2⁺ (rearranged), so it's at best metastable, and a loose complex of those would be lower.", "ωB97M-V": 10.37, "PBE0-D3(BJ)": 10.23, "r²SCAN-D4": 10.11, "B2GP-PLYP-D3(BJ)": 10.36}], "agreement": {"margin": 0.05, "all methods": {"on_each_member's_sign": {"agree": 3, "disagree": 0}, "on_each_pair's_order": {"agree": 2, "disagree": 0, "too_close_to_tell": 1}}, "PBE0-D3(BJ) against ωB97M-V": {"on_each_member's_sign": {"agree": 3, "disagree": 0}, "on_each_pair's_order": {"agree": 3, "disagree": 0}, "mean_difference": -0.0533, "mean_absolute_difference_as_percent_of_the_mean_size": 0.6, "mean_absolute_difference_in_changes_between_members_as_percent_of_their_mean_size": 11.9}, "r²SCAN-D4 against ωB97M-V": {"on_each_member's_sign": {"agree": 3, "disagree": 0}, "on_each_pair's_order": {"agree": 3, "disagree": 0}, "mean_difference": -0.113, "mean_absolute_difference_as_percent_of_the_mean_size": 1.2, "mean_absolute_difference_in_changes_between_members_as_percent_of_their_mean_size": 21.2}, "B2GP-PLYP-D3(BJ) against ωB97M-V": {"on_each_member's_sign": {"agree": 3, "disagree": 0}, "on_each_pair's_order": {"agree": 2, "disagree": 0, "too_close_to_tell": 1}, "mean_difference": 0.07, "mean_absolute_difference_as_percent_of_the_mean_size": 0.8, "mean_absolute_difference_in_changes_between_members_as_percent_of_their_mean_size": 15.3}}}, {"quantity": "the threshold at 0 K of dissociative attachment, with the electron on what remains, in eV", "methods_and_checks": ["A threshold is the least energy that an electron has to bring for the parts at rest, with no barrier or resonance calculated, and a negative one means that the step gives out energy. Single points in PySCF, in a triple-zeta basis with diffuse functions (quadruple zeta for CCSD(T)), on ωB97X-D3(BJ) structures, with a shared spin–orbit shift and, unless the value is vertical, zero-point energy. A member may never have been made. Each ion has the lowest form that any start reached. Other isomers weren't searched for, and may lie lower. Thresholds of attachment aren't checked against measurements."], "members": [{"member": "e⁻ + Ge(NMe2)2 → Ge(NMe2)⁻ + NMe2", "note": "The singlet of Ge(NMe2)⁻ lies too close to its triplet to be sure of its spin.", "ωB97M-V": 2.61, "PBE0-D3(BJ)": 2.38, "r²SCAN-D4": 2.24, "B2GP-PLYP-D3(BJ)": 2.68, "CCSD(T)": 2.65}, {"member": "e⁻ + GeCl(NMe2)2 → GeCl(NMe2)⁻ + NMe2", "ωB97M-V": 0.31, "PBE0-D3(BJ)": 0.34, "r²SCAN-D4": 0.28, "B2GP-PLYP-D3(BJ)": 0.46}, {"member": "e⁻ + GeCl2(NMe2)2 → GeCl2(NMe2)⁻ + NMe2", "ωB97M-V": -0.1, "PBE0-D3(BJ)": -0.09, "r²SCAN-D4": -0.24, "B2GP-PLYP-D3(BJ)": 0.07}], "agreement": {"margin": 0.05, "all methods": {"on_each_member's_sign": {"agree": 2, "disagree": 1}, "on_each_pair's_order": {"agree": 3, "disagree": 0}}, "PBE0-D3(BJ) against ωB97M-V": {"on_each_member's_sign": {"agree": 3, "disagree": 0}, "on_each_pair's_order": {"agree": 3, "disagree": 0}, "mean_difference": -0.0633, "mean_absolute_difference_as_percent_of_the_mean_size": 8.9, "mean_absolute_difference_in_changes_between_members_as_percent_of_their_mean_size": 9.6}, "r²SCAN-D4 against ωB97M-V": {"on_each_member's_sign": {"agree": 3, "disagree": 0}, "on_each_pair's_order": {"agree": 3, "disagree": 0}, "mean_difference": -0.18, "mean_absolute_difference_as_percent_of_the_mean_size": 17.9, "mean_absolute_difference_in_changes_between_members_as_percent_of_their_mean_size": 12.5}, "B2GP-PLYP-D3(BJ) against ωB97M-V": {"on_each_member's_sign": {"agree": 2, "disagree": 1}, "on_each_pair's_order": {"agree": 3, "disagree": 0}, "mean_difference": 0.13, "mean_absolute_difference_as_percent_of_the_mean_size": 12.9, "mean_absolute_difference_in_changes_between_members_as_percent_of_their_mean_size": 3.7}}}]}